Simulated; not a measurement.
{"formula": "LaMg2Co", "space_group": "Cmcm", "property": "orbital make-up of the electronic states", "method": {"name": "r²SCAN, with Löwdin's projections of the states", "program": "our DFT code", "known_error": "In our tests on 61 crystals, our DFT code and VASP agreed within 0.05 eV on a centre and 1 point on a share nine times in ten, but another choice of orbitals often changes a share by 10 to 60% of itself, and typically moves a centre by 0.1 eV, or by 0.3 for an early metal's d and 0.7 for a metal's p."}, "notes": ["Our DFT code projects the states on free atoms' orbitals, made orthogonal by Löwdin's method, and our own script averages over energy, so counts and shares are approximate.", "A shell's centre is the mean energy of the middle 80% of its filled states, over all its element's atoms, and its marks are the means around their 10% and 90% points. Its count includes its share of the bonds, so a formally empty shell has one too.", "Energies are from the Fermi level, and states are counted down to −12 eV, or −17 for La 5d. A shell may have gaps between its marks, so its centre is a mean and needn't be a level. Weight in a distant band can pull a mark far out, and the centre too.", "Densities of states are of both spins, and are converged to about 5%, except beside narrow peaks and in dips. Those at the Fermi level are averaged over about 0.1 eV, so beside a steep edge they take in its tail.", "The rest of the states lies in shells that aren't named, such as most elements' outer s, or in no orbital, as between the atoms. Most metals' empty p shells aren't projected on, so their neighbours' counts and shares take in part of that weight.", "The d shell of La is wide enough to take in part of the neighbours' states, so its weight in the filled states and at the Fermi level can be too high.", "The f shell of La is empty in the free atom, so its count is mixed in from other states, and its weight in the filled states and at the Fermi level depends much on the projection.", "The remaining notes are on the crystal's structure and ground state.", "r²SCAN puts the magnetic metals Cr, Fe and Co too low in energy beside many of their compounds, so one that has been made can seem unstable, most of all where that element is among its competing phases.", "r²SCAN can give a metal moments that are too large, or that the real one lacks, and can choose the wrong order."], "caution": "The crystal's structure or ground state is in some doubt; see the notes after the results.", "structure": {"cell": {"a": 4.042, "b": 10.354, "c": 8.775}, "sites": [["La", "4c", 0, 0.0612, 0.25], ["Mg", "8f", 0, 0.3455, 0.053], ["Co", "4c", 0, 0.7748, 0.25]], "relaxed_in": "r²SCAN", "starting_structure": "a calculated one from the Alexandria database"}, "values": {"filled_shells": {"La 5d": {"electrons_per_atom": 2.9, "centre_eV": -1.69, "lower_mark_eV": -3.6, "upper_mark_eV": -0.4}, "La 4f": {"electrons_per_atom": 0.2, "centre_eV": -1.12, "lower_mark_eV": -2.6, "upper_mark_eV": -0.2}, "Co 3d": {"electrons_per_atom": 7.9, "centre_eV": -1.99, "lower_mark_eV": -3.1, "upper_mark_eV": -0.9}}, "states_at_the_fermi_level_per_eV_per_atom": 0.5, "mean_states_per_eV_per_atom_in_ranges_from_the_fermi_level": {"−1.5 to 0 eV": 0.92, "−0.3 to 0 eV": 0.58, "0 to 0.3 eV": 0.54, "0 to 1.5 eV": 0.75}, "shares_at_the_fermi_level_percent": {"La 5d": 33, "Co 3d": 28, "La 4f": 5, "the rest": 33}, "states_at_the_fermi_level_per_eV_per_atom_of_its_element": {"La 5d": 0.67, "La 4f": 0.098, "Co 3d": 0.57}}, "ground_state": {"method": "r²SCAN", "program": "our DFT code", "energy_above_hull_meV_per_atom": 107, "magnetic_order": "antiferromagnetic"}, "notes_on_the_results": {"notes": ["Within 1.5 eV of the Fermi level the density of states, per eV and atom and averaged over about 0.1 eV, is highest (1.58) at −1.25 eV. Within 1.5 eV of the Fermi level it is lowest (0.48) at +0.05 eV.", "The remaining notes are on the crystal's structure and ground state.", "In its magnetic order, a distortion shifts atoms by up to 0.01 Å, which is averaged out in the structure that is given."]}, "run_times": {"this_property": ["Our DFT code, r²SCAN single point with density of states (16 atoms, 300 k-points, 1,156-point k-mesh for the density of states, spin-polarised): 3.6 min on 16 vCPUs (AMD EPYC)."]}}